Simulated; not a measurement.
{"formula": "MnGa2I2Cl6", "space_group": "C2/m", "property": "refractive index and optical absorption", "method": {"name": "r²SCAN+U+rVV10 by independent particles, moved to HSE06's gap, without excitons, local fields, phonons or spin–orbit coupling", "program": "dft", "known_error": "We have no test on magnets, and in our tests on 54 other crystals with direct gaps over 1.2 eV, it missed the refractive index measured below the gap by 3% on average."}, "notes": ["In a magnet one shift for all transitions is crude, and those within an ion's own shell, which colour many such crystals, are missing. Local fields would lower the index and the absorption most for light polarised perpendicular to its chains. If p, d or f levels of I form a band edge, spin–orbit coupling mixes them, which can brighten a weak or forbidden transition, though not one that parity forbids, and can shrink the spread between polarisations.", "Spin–orbit coupling, which is left out, narrows the band gap by an estimated 0.20 eV, and may move the onsets by as much.", "The onsets share the error of HSE06's gap. We have no test on such magnets, and in our tests on 44 magnetic insulators of 3d metals HSE06 missed the measured gap by 0.7 eV on average.", "The remaining notes are on the crystal's structure and ground state.", "In our tests on five chlorides and bromides, the gap in r²SCAN with a U was up to 1.5 eV too narrow.", "With spin–orbit coupling a gap in r²SCAN+U+rVV10 is usually too narrow, so it needn't be nearer the real one than the gap without.", "r²SCAN+U+rVV10 can choose the wrong magnetic order, or give one to a crystal that really has none."], "caution": "The crystal's structure or ground state is in some doubt; see the notes after the results.", "values": {"refractive_index_at_long_wavelengths": 1.85, "electronic_permittivity": 3.41, "refractive_index_at_589_nm": 1.89, "refractive_index_at_589_nm_by_polarisation": {"along b": 1.81, "at 14° from c": 1.85, "at 17° from a": 2.0}, "birefringence_at_long_wavelengths": 0.17, "birefringence_at_589_nm": 0.196, "abbe_number": 27, "onset_of_direct_absorption_at_1_per_μm_eV": 4.04, "onset_above_band_gap_eV": 0.2, "onset_of_direct_absorption_at_10_per_μm_eV": 4.9, "direct_absorption_at_589_nm_per_μm": 0, "efficiency_of_an_ideal_solar_cell_0.5_μm_thick_by_direct_absorption_percent": 0.0}, "structure": {"cell": {"a": 12.499, "b": 8.796, "c": 5.969, "beta": 93.29}, "sites": [["Mn", "2a", 0, 0, 0], ["Ga", "4i", 0.19, 0, 0.6276], ["I", "4i", 0.3819, 0, 0.7497], ["Cl", "4i", 0.1735, 0, 0.256], ["Cl", "8j", 0.0938, 0.191, 0.7574]], "relaxed_in": "r²SCAN+U+rVV10 (U = 1.7 eV on Mn)", "starting_structure": "a calculated one from the Open Quantum Materials Database"}, "ground_state": {"method": "r²SCAN+U+rVV10", "program": "dft", "energy_above_hull_meV_per_atom": 5, "magnetic_order": "ferromagnetic", "kind_of_order_is_decided_in_this_method": false}, "notes_on_the_results": {"notes": ["Every transition is moved up by 0.68 eV, which makes the least direct gap 3.84 eV, as in HSE06. That is also its band gap.", "The transition across r²SCAN+U+rVV10's least direct gap, at Γ, is weak: its Kane energy 2|p|²/m is 0.68 eV, as a mean over polarisations. The first transition at that point whose mean Kane energy is 1 eV or more lies 0.17 eV higher.", "Some polarisation reaches 1 per μm at 3.91 eV, and at 4.22 eV all of them do, a spread of 0.31 eV. The first polarisation lies at 4° from c and the last along a, 81° apart.", "Up to 11 eV, the mean ε₂, smoothed by 0.1 eV, has peaks of 4.1 at 7.5 eV and 5.1 at 9.5 eV.", "The remaining notes are on the crystal's structure and ground state.", "The magnetic order is undecided, since the lowest states are too close to rank with confidence.", "The gap depends on the order: in r²SCAN+U+rVV10 and on the same k-points, another state, with opposed spins and no net moment, has a gap that is 0.09 eV wider."]}, "run_times": {"this_property": ["HSE06 single point with band energies (11 atoms, 30 k-points, bands at 5 k-points, spin-polarised): 53 s on 16 vCPUs (Intel Xeon).", "r²SCAN+U+rVV10 single point with independent-particle optics (11 atoms, 144 k-points, 124 bands, k·p interpolation between the k-points, spin-polarised): 78 s on 16 vCPUs (Intel Xeon).", "r²SCAN+U+rVV10 single point with independent-particle optics (11 atoms, 144 k-points, 1 k-point for the optics, 30 empty bands, spin-polarised): 24 s on 16 vCPUs (AMD EPYC).", "Together these used 41 vCPU-minutes."]}}